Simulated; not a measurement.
{"formula": "Ag2In2SiS6", "space_group": "Cc", "property": "band gap under pressure", "method": {"name": "r²SCAN, from cells of slightly less and more volume with the shape and atoms relaxed, at 0 K", "program": "dft", "known_error": "In our tests of r²SCAN on nine mostly stiff crystals without moments, the gap's dE/d ln V was on average 1.0 eV from the measured one and its dE/dP 7 meV per GPa, though a soft crystal's error per GPa can be many times that."}, "notes": ["The remaining notes are on the crystal's structure and ground state.", "r²SCAN puts Cu's and Ag's filled d levels too high, so such a compound's gap is typically 0.6 to 1.1 eV too narrow, and can close."], "caution": "Some of these results are doubtful; see the notes after them.", "values": {"gap_slope_with_pressure_meV_per_GPa": -12.6, "gap_slope_with_log_volume_eV": 0.48, "least_direct_gap_slope_with_log_volume_eV": 0.48, "hydrostatic_bulk_modulus_GPa": 38.0}, "structure": {"cell": {"a": 12.247, "b": 7.209, "c": 12.225, "beta": 109.39}, "sites": [["Ag", "4a", 0, 0.0871, 0], ["Ag", "4a", 0.1998, 0.2908, 0.6515], ["In", "4a", 0.019, 0.4055, 0.3023], ["In", "4a", 0.3388, 0.0616, 0.0001], ["Si", "4a", 0.2722, 0.2327, 0.2445], ["S", "4a", 0.0087, 0.2633, 0.4838], ["S", "4a", 0.2021, 0.2564, 0.0613], ["S", "4a", 0.2011, 0.003, 0.7994], ["S", "4a", 0.2231, 0.474, 0.3183], ["S", "4a", 0.393, 0.2293, 0.6156], ["S", "4a", 0.4551, 0.2401, 0.2957]], "relaxed_in": "r²SCAN", "starting_structure": "a calculated one from the Materials Project"}, "ground_state": {"method": "r²SCAN", "program": "dft", "energy_above_hull_meV_per_atom": 0, "band_gap_eV": 1.45, "magnetic_order": "none"}, "notes_on_the_results": {"notes": ["With 2% less and more volume (steps of 0.02 in ln V), and the shape and atoms relaxed, the pressure changes by +0.79 and −0.73 GPa, which is a bulk modulus of 38.0 GPa. Each 1% of volume changes a by 0.28%, b by 0.39% and c by 0.31%, and the angles too.", "The r²SCAN gap changes by −10 meV when squeezed and by +9 meV when stretched, so dE/d ln V is 0.48 eV and dE/dP is −12.6 meV per GPa.", "The gap stays direct, so the least direct gap has nearly the same slope.", "A slope of under 1 eV in the volume is within the method's error, so even its sign is unsure."]}, "run_times": {"this_property": ["r²SCAN relaxation in a fixed cell, 7 runs (22 atoms, 75 k-points): from 36 s (3 steps) to 70 s (6 steps) on 16 vCPUs (AMD EPYC), summing to 6.4 min.", "r²SCAN single point with band energies, 3 runs (22 atoms, 24 k-points, bands at 14 k-points): 10 to 13 s each on 16 vCPUs (AMD EPYC), summing to 35 s.", "Together these used 1.9 vCPU-hours."]}}